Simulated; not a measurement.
{"formula": "Ba7Cu3H17", "space_group": "P31c", "property": "spin–orbit splittings at the band edges", "method": {"name": "r²SCAN with spin–orbit coupling", "program": "dft", "known_error": "In our tests on 11 semiconductors with no atom heavier than tellurium, r²SCAN's split-off energies were typically 5% under the measured ones (in Carrier and Wei, arXiv:cond-mat/0403409), while its gaps are usually too narrow, and its spin splittings have had only one test against measurement (Sakano et al., arXiv:1205.3005)."}, "notes": ["The bands, and so the gap, were made self-consistent with spin–orbit coupling, with no atom moved.", "Coordinates of k are in the reciprocal axes of the conventional cell.", "The remaining notes are on the crystal's structure and ground state.", "The gap in r²SCAN is typically 20 to 30% too narrow, by our tests."], "values": {"r²SCAN_gap_without_the_coupling_eV": 1.85, "r²SCAN_gap_with_the_coupling_eV": 1.85, "valence_top_at": "near k = (0.25, 0, 0)", "conduction_bottom_at": "near k = (0.67, −0.33, 0.04)", "valence_spin_splitting_meV": 3, "conduction_spin_splitting_meV": 0}, "structure": {"cell": {"a": 11.74, "c": 7.491}, "sites": [["Ba", "2b", "1/3", "2/3", 0], ["Ba", "6c", 0.104, 0.5445, 0.4803], ["Ba", "6c", 0.1235, 0.2714, 0.8362], ["Cu", "6c", 0.1595, 0.8185, 0.2482], ["H", "2b", "1/3", "2/3", 0.3329], ["H", "2b", "1/3", "2/3", 0.6437], ["H", "6c", 0.074, 0.6712, 0.1666], ["H", "6c", 0.0865, 0.9006, 0.1835], ["H", "6c", 0.0991, 0.404, 0.1593], ["H", "6c", 0.1236, 0.4975, 0.822], ["H", "6c", 0.1705, 0.823, 0.4654]], "relaxed_in": "r²SCAN", "starting_structure": "a calculated one from the Materials Project"}, "ground_state": {"method": "r²SCAN", "program": "dft", "energy_above_hull_meV_per_atom": 1, "magnetic_order": "none"}, "notes_on_the_results": {"notes": ["Without the coupling, neither edge is a threefold level that lies clear of the other bands, so no split-off energy is given.", "Spins at the valence edge: the band's two branches lie 2.6 meV apart. The edge lies 0.154 Å⁻¹ from Γ, where time reversal makes them meet, and 19 meV higher than the band there. That is more than the splitting, so the edge has been moved by something else, and no linear coefficient describes it.", "Spins at the conduction edge: the band's two branches lie within 1 meV of each other. The edge lies 0.182 Å⁻¹ from M, where time reversal makes them meet, and 44 meV lower than the band there. That is more than the splitting, so the edge has been moved by something else, and no linear coefficient describes it."]}, "run_times": {"this_property": ["r²SCAN+SOC single point with band energies (54 atoms, 12 k-points, with a search for the band edges over many further k-points): 3.1 min on 16 vCPUs (AMD EPYC)."]}}